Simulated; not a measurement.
{"material": "5 layers of MoS₂, stacked as AbA BcB AbA BcB AbA", "series": ["5 layers of MoS₂: the stacking changes", "MoS₂ in alternating (ABA) stacking: the number of layers changes"], "method": "Plane-wave PAW DFT in VASP, with static nuclei and a dipole correction, for a free-standing stack. It's relaxed in r²SCAN+rVV10 at 380 eV and 12×12 k-points, and again in each of rev-vdW-DF2, optB86b-vdW and LDA, on that method's own lattice. The lattice is the lone layer's. HSE06-D3(BJ) gives single points on the r²SCAN+rVV10 structures, at 350 eV and 6×6 k-points. Levels are generalised Kohn–Sham ones, on the mesh and the lines of symmetry, or for HSE06 on its mesh and at the main method's edges and valleys. Spin–orbit coupling is left out unless it's named, and starts with spin were tried in r²SCAN+rVV10. Each layer's type of structure is assumed, and it may never have been made in that form. The stacking is chosen, and keeps its threefold symmetry. It needn't be the lowest. The FFT grids are set by hand, so that compared runs share them, and VASP warns wherever one is under its accurate size.", "definitions": "A stacking's letters are its planes' sites from the bottom, with capitals for the anions and a space between layers. Two layers are parallel if the sites run the same way from the first plane of each to its second. The binding energy is against the layers alone on the same lattice, per area of one interface, and a spacing is between the facing planes of atoms. The potential's step is the electrostatic potential in the vacuum above less that below, and so is positive where the dipole points up. An electron's vacuum level is that much higher below than above. The polarisation is the dipole per area, which is ε₀ times the step. The moved electrons are those that cross the middle of a gap as the layers are put together.", "known_errors": ["Against measurements, r²SCAN+rVV10's mean absolute error, as a share of their mean, is 16% for the steps of BN's and four dichalcogenides' parallel stacks of 2 to 6 layers (chiefly Wang et al., arXiv:2108.07659, and Cao et al., arXiv:2407.20303; 14 values, mostly too low; 18% in changes between like cases, with 13 of 16 the right way; mark met); 0.3% for hexagonal layers' lattice constants, against their bulk crystals' (11 values, mostly too high; 2.2% in changes between like cases, with 53 of 53 the right way; mark met); 1.6% for the distances between layers' middles, against their bulk crystals' (13 values, mostly too high; 3.4% in changes between like cases, with 67 of 67 the right way; mark met). The marks are our own, and were set beforehand.", "r²SCAN+rVV10's steps are 10% off measured ones in bilayers and 20% in thicker stacks, for BN and dichalcogenides. It puts MoS₂'s above those of WS₂, MoSe₂ and WSe₂, where the one study of all four puts it lowest.", "The LDA has no long-range dispersion. Its binding energies in an early sample of bilayers differ from r²SCAN+rVV10's by 34% (144 cases, mostly below, and 50% at worst).", "Band edges and gaps weren't checked against measurements. These methods' gaps, HSE06's included, are usually under a free layer's quasiparticle gap."], "layers": [{"layer": "MoS₂", "structure": "trigonal prismatic (H)", "r²SCAN+rVV10": {"own_lattice_constant_A": 3.171, "strain_percent": 0.0, "size_of_its_own_step_V": 0.0}}], "each_layer_against_the_one_below": ["parallel", "parallel", "parallel", "parallel"], "lattice_constant_A": {"r²SCAN+rVV10": 3.171, "rev-vdW-DF2": 3.163, "optB86b-vdW": 3.161, "LDA": 3.12}, "binding_energy_meV_per_A2": {"r²SCAN+rVV10": 22.13, "LDA": 12.59}, "spacings_from_the_bottom_A": {"r²SCAN+rVV10": [3.104, 3.096, 3.096, 3.104], "rev-vdW-DF2": [3.018, 3.018, 3.018, 3.018], "optB86b-vdW": [3.034, 3.034, 3.034, 3.034], "LDA": [2.889, 2.9, 2.9, 2.889]}, "potential's_step_mV": {"r²SCAN+rVV10": 0.0, "rev-vdW-DF2": 0.0, "optB86b-vdW": 0.0, "LDA": 0.0, "HSE06-D3(BJ)": 0.0}, "methods_agree_on_its_sign": "too small to tell", "polarisation_pC_per_m": {"r²SCAN+rVV10": 0.0, "rev-vdW-DF2": 0.0, "optB86b-vdW": 0.0, "LDA": 0.0, "HSE06-D3(BJ)": 0.0}, "rise_of_the_mean_potential_at_the_atoms_from_each_layer_to_the_next_mV": {"r²SCAN+rVV10": [-45.4, 54.3, -54.3, 45.4], "rev-vdW-DF2": [-51.2, 60.2, -60.2, 51.2], "rev-vdW-DF2 with spin–orbit coupling": [-51.1, 60.2, -60.2, 51.1], "optB86b-vdW": [-48.9, 57.0, -57.0, 48.9], "LDA": [-66.5, 78.3, -78.3, 66.5], "HSE06": [-42.0, 49.7, -49.7, 42.0]}, "electrons_moved_up_across_each_gap_1e12_per_cm2": {"r²SCAN+rVV10": [1.68, -1.8, 1.8, -1.68]}, "gap_eV": {"r²SCAN+rVV10": 1.098, "rev-vdW-DF2": 0.949, "rev-vdW-DF2 with spin–orbit coupling": 0.92, "optB86b-vdW": 0.979, "LDA": 0.813, "HSE06": 1.507}, "valence_and_conduction_edges_against_the_vacuum_above_eV": {"r²SCAN+rVV10": [-5.486, -4.388], "rev-vdW-DF2": [-5.489, -4.54], "rev-vdW-DF2 with spin–orbit coupling": [-5.487, -4.566], "optB86b-vdW": [-5.463, -4.483], "LDA": [-5.366, -4.553], "HSE06": [-5.726, -4.219]}, "their_places": {"r²SCAN+rVV10": ["Γ, with 6%, 27%, 35%, 27% and 6% on the layers from the bottom", "K, with 0%, 0%, 100%, 0% and 0% on the layers from the bottom"], "rev-vdW-DF2 with spin–orbit coupling": ["Γ, with 6%, 27%, 35%, 27% and 6% on the layers from the bottom", "0.56 of the way from Γ to K, with 10%, 21%, 38%, 21% and 10% on the layers from the bottom"], "HSE06": ["Γ, with 6%, 27%, 36%, 27% and 6% on the layers from the bottom", "K, with 0%, 0%, 100%, 0% and 0% on the layers from the bottom"]}, "r²SCAN+rVV10_structure": {"cell_A": [[2.7463, -1.5856, 0.0], [2.7463, 1.5856, 0.0], [0.0, 0.0, 43.0]], "fractional_positions": {"S": "0.0000 0.0000 0.1746; 0.0000 0.0000 0.2471; 0.3333 0.3333 0.3193; 0.3333 0.3333 0.3918; 0.0000 0.0000 0.4638; 0.0000 0.0000 0.5362; 0.3333 0.3333 0.6082; 0.3333 0.3333 0.6807; 0.0000 0.0000 0.7529; 0.0000 0.0000 0.8254", "Mo": "0.3333 0.3333 0.2108; 0.6667 0.6667 0.3555; 0.3333 0.3333 0.5000; 0.6667 0.6667 0.6445; 0.3333 0.3333 0.7892"}}, "run_times": ["r²SCAN+rVV10 relaxation in VASP, 3 runs (3 atoms): 91 to 119 s each on 8 vCPUs (AMD EPYC).", "r²SCAN+rVV10 relaxation in VASP (15 atoms): 857 s on 16 vCPUs (AMD EPYC).", "r²SCAN+rVV10 single point and bands in VASP (15 atoms): 468 s on 32 vCPUs (Intel Xeon).", "rev-vdW-DF2 relaxation in VASP, 3 runs (3 to 15 atoms): 71 to 632 s each on 8 vCPUs (AMD EPYC).", "rev-vdW-DF2 single point and bands in VASP (15 atoms): 1,316 s on 16 vCPUs (AMD EPYC).", "rev-vdW-DF2 single point and bands with spin–orbit coupling in VASP (15 atoms): 1,383 s on 32 vCPUs (AMD EPYC).", "optB86b-vdW relaxation in VASP, 3 runs (3 to 15 atoms): 59 to 552 s each on 8 vCPUs (AMD EPYC).", "optB86b-vdW single point and bands in VASP (15 atoms): 183 s on 16 vCPUs (Intel Xeon).", "LDA relaxation in VASP, 3 runs (3 to 15 atoms): 29 to 768 s each on 8 vCPUs (AMD EPYC).", "LDA single point and bands in VASP (15 atoms): 275 s on 16 vCPUs (AMD EPYC).", "r²SCAN+rVV10 single points with spin in VASP (15 atoms): 1,175 s on 16 vCPUs (AMD EPYC).", "r²SCAN+rVV10 single points of the layers, together and alone, in VASP (15 atoms): 626 s on 16 vCPUs (AMD EPYC).", "HSE06-D3(BJ) single point in VASP (15 atoms): 2,598 s on 32 vCPUs (AMD EPYC)."]}